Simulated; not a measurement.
{"formula": "CuIn5Se8", "space_group": "F-43m", "property": "lattice thermal conductivity", "of": {"temperature_K": 600}, "method": {"name": "the phonons' Boltzmann equation with three-phonon, four-phonon and isotope scattering but none by electrons, and wave-like tunnelling between branches, on forces from r²SCAN+rVV10", "program": "The DFT code, phono3py 4.13 and FourPhonon 1.3, with our own scripts for the force constants", "known_error": "In our tests near 300 K, some in PBEsol, crystals that were too anharmonic for this method or had imaginary modes came out at 0.3 to 4 times the measured value."}, "notes": ["The crystal is taken as perfectly ordered, and any mixing of its elements on one kind of site, as in a solid solution, would usually lower the conductivity, and greatly if their masses differ widely.", "An element's sites are numbered in the order in which the structure lists them.", "The supercells' electrons are smeared by 0.2 eV, which weakens any anomaly that comes from the Fermi surface.", "Wavevectors q are in the reciprocal axes of the conventional cell.", "The remaining notes are on the crystal's structure and ground state.", "r²SCAN+rVV10 puts Cu's and Ag's filled d levels too high, so such a compound's gap is typically 0.6 to 1.1 eV too narrow, and can close."], "caution": "Some of these results are doubtful; see the notes after them.", "values": {"conductivity_W_per_m_K": null}, "structure": {"cell": {"a": 11.21}, "sites": [["Cu", "4a", 0, 0, 0], ["In", "4c", 0.25, 0.25, 0.25], ["In", "16e", 0.6317, 0.6317, 0.6317], ["Se", "16e", 0.3843, 0.3843, 0.3843], ["Se", "16e", 0.8737, 0.8737, 0.8737]], "relaxed_in": "r²SCAN+rVV10", "starting_structure": "a calculated one from the Alexandria database"}, "ground_state": {"method": "r²SCAN+rVV10", "program": "dft", "energy_above_hull_meV_per_atom": 0, "magnetic_order": "none"}, "notes_on_the_results": {"notes": ["The conductivity isn't settled, since in displacements as large as thermal motion's at 600 K the cubic forces are 30.1% of the harmonic ones, and we trust force constants of the lattice at rest only up to 30%. The fitted force constants give no imaginary phonon.", "Its phonons' widths are on average 8.6% of their frequencies, where we trust this perturbation theory only up to 8%. The solution itself came to 1.30 W/(m K), as a mean over directions. That and the figures below may be far off, and count as no values. In our tests, crystals that were too anharmonic mostly came out at 0.4 to 0.9 times their measured conductivities, but CuI at 4 times. The force constants were fitted to the forces in 56 randomly displaced supercells, without the long-range forces of Born charges, which need a gap.", "In r²SCAN+rVV10 the crystal has no gap, or one of under 0.1 eV. Heat that electrons carry, which is most of a good metal's, is left out, and so is their scattering of phonons. In our test, InAs, InSb and black phosphorus, whose calculated gaps are under 0.1 eV, came within 13% of their measured conductivities. Cu, TiC and θ-TaN came within 15% of the lattice's part in published calculations that have that scattering, but W was 4 times as high. Al was about 2 to 3.5 times as high as published even without it. TiN, HfN, TaC and NbC, which were checked for their high values, were 4 to 9 times as high as published lattice parts.", "The heat capacity is 1.63 MJ/(m³ K). In displacements as large as classical thermal motion's, the cubic forces are 30% of the harmonic ones. The strongest bonds set that figure, which says little of a loosely held atom. Over all the modes, most of which carry little heat, the phonons' widths are on average 8.6% of their frequencies. Four-phonon collisions make 18% of the scattering of those that carry the heat.", "Half of the heat is carried by phonons below 24 cm⁻¹, and nine tenths below 70, in a spectrum that reaches 233 and whose widest gap runs from 180 to 194. Half is carried by free paths of over 35 nm, in modes that hold 0.34% of the heat capacity. Half is carried by phonons that are faster than 2.2 km/s, and half by those that live longer than 16 ps. These medians follow whichever modes still carry the heat, so more scattering can raise them.", "By frequency, in steps of 10 cm⁻¹ from zero, the shares of the heat are 11, 15, 37, 15, 8, 2, 2, 3, 1 and 1%, with 5% above 100. By branch, counted from the lowest at each wavevector, the first 6 carry 26, 33, 21, 1, 1 and 6%, and the other 36 together 12%.", "These are the 8 modes with the largest shares of the heat on this mesh of 729 wavevectors, each with its number of equivalent wavevectors, its frequency, speed and lifetime, and their joint share: branch 3 at q = (1/9, 1/9, 1/9), ×8, 25 cm⁻¹, 4.3 km/s, 34 ps, 13.9%; branch 1 at q = (2/9, 0, 0), ×6, 15 cm⁻¹, 2.2 km/s, 78 ps, 6.2%; branch 2 at q = (2/9, 0, 0), ×6, 15 cm⁻¹, 2.2 km/s, 78 ps, 6.2%; branch 1 at q = (1/9, 1/9, 1/9), ×8, 10 cm⁻¹, 1.7 km/s, 83 ps, 5.3%; branch 2 at q = (1/9, 1/9, 1/9), ×8, 10 cm⁻¹, 1.7 km/s, 83 ps, 5.3%; branch 2 at q = (2/9, 2/9, 0), ×12, 22 cm⁻¹, 2.3 km/s, 34 ps, 4.6%; branch 2 at q = (1/3, 1/9, 1/9), ×24, 23 cm⁻¹, 1.9 km/s, 25 ps, 4.5%; branch 2 at q = (1/3, 1/3, 1/9), ×24, 30 cm⁻¹, 2.3 km/s, 16 ps, 3.6%. The modes nearest Γ also stand for the longer waves that the mesh misses, so their shares, and those of the lowest frequencies, depend on the mesh. The four-phonon rates are sampled at random, so the lifetime and share of a mode that is scattered mostly that way can be far off.", "It would be 18% higher without four-phonon scattering, the same with one isotope of each element, and the same by relaxation times, which treat every collision as resisting the flow. Tunnelling between modes gives 22% of it, or 0.29 W/(m K), which is left out of the shares of the heat above. Our own correction for the longest sound waves, which phono3py's mesh samples poorly, gives 15% of the conductivity. In grains of 100 nm, whose walls scatter every phonon, it is 0.91 W/(m K), or 70% as much. That includes 0.27 W/(m K) of tunnelling, which was calculated again with the walls' scattering added to the modes' widths. Of the heat in those grains, tunnelling aside, half is carried below 30 cm⁻¹ and nine tenths below 86, and the lowest three branches carry 69%. Tunnelling isn't calculated again for the mean values without four-phonon scattering and with one isotope of each element, but is held at 0.29 W/(m K).", "By the fitted force constants, the lowest optical mode at Γ is 39 cm⁻¹, with 68% of its kinetic energy on In (68% on In2) and 32% on Se (23% on Se2); and the lowest mode of the waves that double the cell, at L, is 31 cm⁻¹, moving the atoms mostly across the wavevector, with 50% of its kinetic energy on In (47% on In2) and 44% on Se (26% on Se2 and 18% on Se1). Under 40 cm⁻¹ the fit can be off by tens of cm⁻¹, and can hide a weak instability. A mode can be low because its atoms are heavy, so these shares needn't show which atom is held most loosely.", "At 600 K its phonons are strongly damped. Heat then also shifts their frequencies, which is left out, and can change the value by a third or more.", "A separate calculation of its harmonic spectrum, by frozen waves, found no imaginary mode at its own wavevectors."]}, "run_times": {"this_property": ["Drawing of randomly displaced supercells: 2 s on 4 vCPUs (AMD EPYC).", "r²SCAN+rVV10 single point, 60 runs: from 26 s (56 atoms, 9 k-points) to 2.6 min (42 atoms, 50 k-points) on 16 vCPUs, summing to 68 min.", "phono3py and FourPhonon, phonon Boltzmann transport with three-phonon scattering and randomly sampled four-phonon processes, after a fit of force constants to given forces (14 atoms, 729 three-phonon q-points): 1.8 min on 16 vCPUs (AMD EPYC).", "Together these used 19 vCPU-hours."]}}